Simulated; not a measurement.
{"formula": "LaYRh4Ge4", "space_group": "P4/mmm", "property": "electric field gradients and quadrupole couplings", "method": {"name": "r²SCAN", "program": "dft", "known_error": "In our tests on 74 crystals, 83 quadrupole couplings of various elements lay typically 10% from the measured ones, and within 25% four times in five, though small ones can be far off."}, "notes": ["The gradients are for atoms at rest. Vzz is the tensor's principal value of largest size. A coupling is the size of eQVzz/h, for the isotope's tabulated quadrupole moment Q (Stone, IAEA, INDC(NDS)-0833, 2021). A site's number counts its element's sites in the structure's order."], "caution": "Some of these results are doubtful; see the notes after them.", "structure": {"cell": {"a": 4.146, "c": 10.498}, "sites": [["La", "1a", 0, 0, 0], ["Y", "1d", 0.5, 0.5, 0.5], ["Rh", "4i", 0, 0.5, 0.2561], ["Ge", "2g", 0, 0, 0.3803], ["Ge", "2h", 0.5, 0.5, 0.1316]], "relaxed_in": "r²SCAN", "starting_structure": "a guess, made by putting other elements into another crystal's structure, and relaxing or resizing it with learned potentials"}, "values": {"sites": {"La": {"Vzz_1e21_V_per_m2": -7.2, "asymmetry": 0.0, "Vzz_axis": "along c", "isotope": "139La", "quadrupole_coupling_size_MHz": 35.9, "highest_NQR_line_MHz": 7.68}, "Y": {"Vzz_1e21_V_per_m2": -3.19, "asymmetry": 0.0}, "Rh": {"Vzz_1e21_V_per_m2": -2.54, "asymmetry": 0.03}, "Ge1": {"Vzz_1e21_V_per_m2": 3.34, "asymmetry": 0.0, "isotope": "73Ge", "quadrupole_coupling_size_MHz": 15.8, "highest_NQR_line_MHz": 2.64}, "Ge2": {"Vzz_1e21_V_per_m2": 6.45, "asymmetry": 0.0, "isotope": "73Ge", "quadrupole_coupling_size_MHz": 30.5, "highest_NQR_line_MHz": 5.09}}}, "ground_state": {"method": "r²SCAN", "program": "dft", "energy_above_hull_meV_per_atom": 1, "magnetic_order": "none"}, "notes_on_the_results": {"notes": ["At Y, Rh, Ge1 and Ge2, a coarser mesh of k-points may change the gradient by up to a quarter, or by 0.04 × 10²¹ V/m² where it is small."]}, "run_times": {"this_property": ["r²SCAN single point with electric field gradients (10 atoms, 2,250 k-points): 21 s on 16 vCPUs (AMD EPYC).", "r²SCAN single point with electric field gradients (10 atoms, 1,014 k-points): 34 s on 4 vCPUs (AMD EPYC).", "Together these used 7.9 vCPU-minutes."]}}